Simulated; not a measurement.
{"formula": "Fe2ZrF8", "space_group": "C2/m", "property": "band gap and magnetic moments under pressure", "method": {"name": "r²SCAN+U (U = 2.5 eV on Fe), from cells of slightly less and more volume with the shape and atoms relaxed, at 0 K", "program": "dft", "known_error": "In our tests of r²SCAN on nine mostly stiff crystals without moments, the gap's dE/d ln V was on average 1.0 eV from the measured one and its dE/dP 7 meV per GPa, though a soft crystal's error per GPa can be many times that, and those tests say nothing of a magnet's slopes."}, "notes": ["The remaining notes are on the crystal's structure and ground state.", "In our tests on five chlorides and bromides, the gap in r²SCAN with a U was up to 1.5 eV too narrow. We have tested no fluoride, whose gap may be several eV too narrow.", "r²SCAN+U can choose the wrong magnetic order, or give one to a crystal that really has none."], "caution": "Some of these results are doubtful; see the notes after them.", "structure": {"cell": {"a": 9.479, "b": 7.106, "c": 4.376, "beta": 95.19}, "sites": [["Fe", "4i", 0.3785, 0, 0.7255], ["Zr", "2a", 0, 0, 0], ["F", "4i", 0.1713, 0, 0.7542], ["F", "4i", 0.409, 0, 0.2383], ["F", "8j", 0.1006, 0.2046, 0.2514]], "relaxed_in": "r²SCAN+U (U = 2.5 eV on Fe)", "starting_structure": "a calculated one from the Alexandria database"}, "values": {"gap_slope_with_pressure_meV_per_GPa": -7.6, "gap_slope_with_log_volume_eV": 0.38, "least_direct_gap_slope_with_log_volume_eV": 0.38, "log_moment_slope_with_log_volume": 0.01, "hydrostatic_bulk_modulus_GPa": 50.0}, "ground_state": {"method": "r²SCAN+U", "program": "dft", "energy_above_hull_meV_per_atom": 70, "band_gap_eV": 3.07, "magnetic_order": "antiferromagnetic"}, "notes_on_the_results": {"notes": ["With 2% less and more volume (steps of 0.02 in ln V), and the shape and atoms relaxed, in the same magnetic order, the pressure changes by +0.98 and −1.02 GPa, which is a bulk modulus of 50.0 GPa. Each 1% of volume changes a by 0.48%, b by 0.16% and c by 0.24%, and the angles too.", "The r²SCAN+U gap changes by −8 meV when squeezed and by +7 meV when stretched, so dE/d ln V is 0.38 eV and dE/dP is −7.6 meV per GPa.", "The gap stays direct, so the least direct gap has nearly the same slope.", "The integral of the spin density's size, which is 0.72 μB per atom, changes by −0.02% when squeezed and by +0.03% when stretched, so d ln m/d ln V is 0.01.", "A slope of under 1 eV in the volume is within the method's error, so even its sign is unsure."]}, "run_times": {"this_property": ["r²SCAN+U relaxation in a fixed cell, 9 runs (22 atoms, 147 k-points, spin-polarised): from 77 s (4 steps) to 1.7 min (5 steps) on 16 vCPUs, summing to 14 min.", "r²SCAN+U single point with band energies, 3 runs (22 atoms, 147 k-points, spin-polarised): from 31 s (bands at 50 k-points) to 46 s (bands at 42 k-points) on 16 vCPUs (AMD EPYC), summing to 2.0 min.", "Together these used 4.2 vCPU-hours."]}}